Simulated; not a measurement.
{"formula": "MgNb2O4", "space_group": "Pbcm", "property": "electric field gradients and quadrupole couplings", "method": {"name": "r²SCAN", "program": "dft", "known_error": "In our tests on 74 crystals, 83 quadrupole couplings of various elements lay typically 10% from the measured ones, and within 25% four times in five, though small ones can be far off."}, "notes": ["The gradients are for atoms at rest. Vzz is the tensor's principal value of largest size. A coupling is the size of eQVzz/h, for the isotope's tabulated quadrupole moment Q (Stone, IAEA, INDC(NDS)-0833, 2021). A site's number counts its element's sites in the structure's order.", "The remaining notes are on the crystal's structure and ground state.", "The crystal lies 37 meV per atom above another structure of this formula, one from our own calculations in space group Pnnm.", "The gap in r²SCAN is typically 20 to 30% too narrow, by our tests."], "caution": "Some of these results are doubtful; see the notes after them.", "structure": {"cell": {"a": 4.997, "b": 11.007, "c": 5.773}, "sites": [["Mg", "4d", 0.1876, 0.0034, 0.25], ["Nb", "4c", 0.344, 0.25, 0], ["Nb", "4d", 0.1603, 0.7443, 0.25], ["O", "4d", 0.477, 0.866, 0.25], ["O", "4d", 0.4948, 0.1298, 0.25], ["O", "8e", 0.0082, 0.1267, 0.5032]], "relaxed_in": "r²SCAN", "starting_structure": "a guess, made by putting other elements into another crystal's structure, and relaxing or resizing it with learned potentials"}, "values": {"sites": {"Mg": {"Vzz_1e21_V_per_m2": 1.2, "asymmetry": 0.68, "isotope": "25Mg", "quadrupole_coupling_size_MHz": 5.77, "highest_NQR_line_MHz": 1.61}, "Nb1": {"Vzz_1e21_V_per_m2": -3.4, "asymmetry": 0.76, "Vzz_axis": "at 35° to its shortest bond (to O)", "isotope": "93Nb", "quadrupole_coupling_size_MHz": 26.3, "highest_NQR_line_MHz": 4.17}, "Nb2": {"Vzz_1e21_V_per_m2": -5.8, "asymmetry": 0.92, "Vzz_axis": "at 15° to its shortest bond (to O)", "isotope": "93Nb", "quadrupole_coupling_size_MHz": 44.9, "highest_NQR_line_MHz": 6.95}, "O1": {"Vzz_1e21_V_per_m2": 1.95, "asymmetry": 0.92, "isotope": "17O", "quadrupole_coupling_size_MHz": 1.21, "highest_NQR_line_MHz": 0.324}, "O2": {"Vzz_1e21_V_per_m2": -2.19, "asymmetry": 0.29, "isotope": "17O", "quadrupole_coupling_size_MHz": 1.35, "highest_NQR_line_MHz": 0.4}, "O3": {"Vzz_1e21_V_per_m2": 1.97, "asymmetry": 0.19, "isotope": "17O", "quadrupole_coupling_size_MHz": 1.22, "highest_NQR_line_MHz": 0.364}}}, "ground_state": {"method": "r²SCAN", "program": "dft", "energy_above_hull_meV_per_atom": 37, "magnetic_order": "none"}, "notes_on_the_results": {"notes": ["By Löwdin's projections, Nb1's d orbitals hold 3.72 electrons, and dxy + dx²−y² − (dxz + dyz)/2 − dz² is −0.08, with z along the axis of Vzz; Nb2's d orbitals hold 3.75 electrons, and dxy + dx²−y² − (dxz + dyz)/2 − dz² is −0.08, with z along the axis of Vzz. These counts move charge from anions to cations, so they compare only between sites with like neighbours, and to about 0.03 electron. A positive imbalance makes Vzz more positive, but uneven p orbitals, which aren't counted, often outweigh it.", "Where the asymmetry is near 1, Vzz's sign and axis say little."]}, "run_times": {"this_property": ["r²SCAN single point with electric field gradients (28 atoms, 120 k-points): 10 s on 16 vCPUs (AMD EPYC).", "r²SCAN single point (28 atoms, 120 k-points): 12 s on 16 vCPUs (AMD EPYC).", "Together these used 5.9 vCPU-minutes."]}}